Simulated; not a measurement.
{"formula": "Mg8RuAg2", "space_group": "C2/m", "property": "electric field gradients and quadrupole couplings", "method": {"name": "r²SCAN", "program": "dft", "known_error": "In our tests on 74 crystals, 83 quadrupole couplings of various elements lay typically 10% from the measured ones, and within 25% four times in five, though small ones can be far off."}, "notes": ["The gradients are for atoms at rest. Vzz is the tensor's principal value of largest size. A coupling is the size of eQVzz/h, for the isotope's tabulated quadrupole moment Q (Stone, IAEA, INDC(NDS)-0833, 2021). A site's number counts its element's sites in the structure's order."], "caution": "Some of these results are doubtful; see the notes after them.", "values": {"sites": {"Mg1": {"Vzz_1e21_V_per_m2": 2.03, "asymmetry": 0.71, "Vzz_axis": "at 81° to its shortest bond (to Ru)", "isotope": "25Mg", "quadrupole_coupling_size_MHz": 9.75, "highest_NQR_line_MHz": 2.71}, "Mg2": {"Vzz_1e21_V_per_m2": -1.36, "asymmetry": 0.18, "Vzz_axis": "towards a neighbouring Ru", "isotope": "25Mg", "quadrupole_coupling_size_MHz": 6.55, "highest_NQR_line_MHz": 1.95}, "Mg3": {"Vzz_1e21_V_per_m2": 0.79, "asymmetry": 0.25, "Vzz_axis": "along c (towards a neighbouring Ag)", "isotope": "25Mg", "quadrupole_coupling_size_MHz": 3.82, "highest_NQR_line_MHz": 1.13}, "Mg4": {"Vzz_1e21_V_per_m2": -1.38, "asymmetry": 0.65, "Vzz_axis": "along b", "isotope": "25Mg", "quadrupole_coupling_size_MHz": 6.62, "highest_NQR_line_MHz": 1.86}, "Ru": {"Vzz_1e21_V_per_m2": -2.19, "asymmetry": 0.57, "isotope": "101Ru", "quadrupole_coupling_size_MHz": 24.3, "highest_NQR_line_MHz": 6.91}, "Ag": {"Vzz_1e21_V_per_m2": -3.33, "asymmetry": 0.82}}}, "structure": {"cell": {"a": 14.895, "b": 4.587, "c": 6.806, "beta": 113.8}, "sites": [["Mg", "4i", 0.1109, 0, 0.4259], ["Mg", "4i", 0.1604, 0, 0.9132], ["Mg", "4i", 0.3311, 0, 0.7803], ["Mg", "4i", 0.4774, 0, 0.2238], ["Ru", "2a", 0, 0, 0], ["Ag", "4i", 0.3063, 0, 0.3306]], "relaxed_in": "r²SCAN", "starting_structure": "a calculated one from the Alexandria database"}, "ground_state": {"method": "r²SCAN", "program": "dft", "energy_above_hull_meV_per_atom": 63, "magnetic_order": "none"}, "notes_on_the_results": {"notes": ["At Mg3, a coarser mesh of k-points changes the gradient by 6%.", "At Ru and Ag, a coarser mesh of k-points may change the gradient by up to a quarter, or by 0.04 × 10²¹ V/m² where it is small.", "Where the asymmetry is near 1, Vzz's sign and axis say little."]}, "run_times": {"this_property": ["r²SCAN single point with electric field gradients, 2 runs (11 atoms): 7 s (432 k-points) and 14 s (960 k-points) on 16 vCPUs (AMD EPYC)."]}}